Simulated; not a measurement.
{"formula": "WNi12In3", "space_group": "P4/mmm", "property": "electric field gradients and quadrupole couplings", "method": {"name": "r²SCAN", "program": "our DFT code", "known_error": "In our tests on 74 crystals, none a known magnet or with a U, 83 quadrupole couplings lay typically 10% from the measured ones, but small ones can be far off, and in four salts with nearly degenerate d orbitals Fe's Mössbauer splittings were mostly 1.6 to 3 times too large."}, "notes": ["The gradients are for atoms at rest. Vzz is the tensor's principal value of largest size. A coupling is the size of eQVzz/h, for the isotope's tabulated quadrupole moment Q (Stone, IAEA, INDC(NDS)-0833, 2021). A site's number counts its element's sites in the structure's order.", "Spin–orbit coupling is left out, which can move the gradients at and beside W and In. In our tests it moved some heavy elements' by next to nothing, and Bi's in Bi₂Se₃ by over half.", "We haven't compared a gradient at W with measurement, so the known error doesn't cover it.", "The gradients are those of the magnetic state, whose order, uneven filling of the orbitals or slight distortion can give a site a gradient or an asymmetry that the structure's symmetry forbids. Where it makes a site's atoms differ, the largest is given. An NQR line leaves out the hyperfine field of that order, which would split it."], "caution": "Some of these results are doubtful; see the notes after them.", "values": {"sites": {"W": {"Vzz_1e21_V_per_m2": 3.83, "asymmetry": 0.0}, "Ni1": {"Vzz_1e21_V_per_m2": -4.19, "asymmetry": 0.0, "isotope": "61Ni", "quadrupole_coupling_size_MHz": 16.4, "highest_NQR_line_MHz": 8.21}, "Ni2": {"Vzz_1e21_V_per_m2": -0.14, "asymmetry": 0.0, "isotope": "61Ni", "quadrupole_coupling_size_MHz": 0.543, "highest_NQR_line_MHz": 0.271}, "Ni3": {"Vzz_1e21_V_per_m2": -2.56, "asymmetry": 0.0, "isotope": "61Ni", "quadrupole_coupling_size_MHz": 10.0, "highest_NQR_line_MHz": 5.01}, "Ni4": {"Vzz_1e21_V_per_m2": -3.52, "asymmetry": 0.63, "isotope": "61Ni", "quadrupole_coupling_size_MHz": 13.8, "highest_NQR_line_MHz": 7.33}, "Ni5": {"Vzz_1e21_V_per_m2": -1.28, "asymmetry": 0.58, "isotope": "61Ni", "quadrupole_coupling_size_MHz": 5.03, "highest_NQR_line_MHz": 2.65}, "In1": {"Vzz_1e21_V_per_m2": -0.38, "asymmetry": 0.0, "Vzz_axis": "along c", "isotope": "115In", "quadrupole_coupling_size_MHz": 7.09, "highest_NQR_line_MHz": 1.18}, "In2": {"Vzz_1e21_V_per_m2": 0.97, "asymmetry": 0.0, "Vzz_axis": "along c", "isotope": "115In", "quadrupole_coupling_size_MHz": 18.1, "highest_NQR_line_MHz": 3.01}}}, "structure": {"cell": {"a": 3.669, "c": 14.672}, "sites": [["W", "1a", 0, 0, 0], ["Ni", "1c", 0.5, 0.5, 0], ["Ni", "1d", 0.5, 0.5, 0.5], ["Ni", "2h", 0.5, 0.5, 0.2441], ["Ni", "4i", 0, 0.5, 0.1153], ["Ni", "4i", 0, 0.5, 0.3736], ["In", "1b", 0, 0, 0.5], ["In", "2g", 0, 0, 0.2481]], "relaxed_in": "r²SCAN", "starting_structure": "a guess, made by putting other elements into a known structure and scaling its cell"}, "ground_state": {"method": "r²SCAN", "program": "our DFT code", "energy_above_hull_meV_per_atom": 38, "magnetic_order": "ferromagnetic", "kind_of_order_is_decided_in_this_method": false}, "notes_on_the_results": {"notes": ["At In1, a coarser mesh of k-points changes the gradient by 9%.", "By Löwdin's projections, In1's p orbital along the axis of Vzz holds 0.86 electrons, and the two across it 0.85 each on average; In2's p orbital along the axis of Vzz holds 0.89 electrons, and the two across it 0.86 each on average. These counts move charge from anions to cations, so they compare only between sites with like neighbours, and to about 0.03 electron. In our tests an imbalance of under 0.2 electron followed the gradient poorly.", "The gradient at Ni1, Ni2, Ni3, Ni4 and Ni5 is less sure than the known error says. In our repeats of gradients over 0.3 × 10²¹ V/m² that passed our other checks, our DFT code's and VASP's sizes differed by over a quarter at 17 of 48 sites of Ni and 12 of 44 of Ir, against 4% of all others.", "At W, Ni1, Ni2, Ni3, Ni4 and Ni5, a coarser mesh of k-points may change the gradient by up to a quarter, or by 0.04 × 10²¹ V/m² where it is small.", "The remaining notes are on the crystal's structure and ground state.", "The magnetic order is undecided, since the lowest states are too close to rank with confidence. DFT often gives a metal weak moments that the real one lacks, so this one's may not be real."]}, "run_times": {"this_property": ["Our DFT code, r²SCAN single point with electric field gradients, 2 runs (16 atoms, spin-polarised): 56 s (484 k-points) and 2.0 min (864 k-points) on 16 vCPUs (Intel Xeon).", "Our DFT code, r²SCAN single point (16 atoms, 1,296 k-points, spin-polarised): 3.2 min on 16 vCPUs (Intel Xeon).", "Together these used 97 vCPU-minutes."]}}